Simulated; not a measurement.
{"step": "Co(Me-amd)* → Co(CH3NC(CH3)NCH2)* + H*", "abbreviations": {"Me-amd": "N,N'-dimethylacetamidinate, C4H9N2"}, "face": "CoSi₂(110)", "about": "Part of a network of reactions for the thermal atomic layer deposition of CoSi2 on itself. The slab was cut from the crystal at rev-vdW-DF2's lattice (a = 5.349 Å), and is 7.6 Å thick, with its lowest 60% of atoms held and Co and Si outermost. In rev-vdW-DF2 its surface energy is 16% above that of the lowest face that was tried, (111), at chemical potentials midway between those of the film's equilibria with its two neighbouring solids. In rev-vdW-DF2's tests of this slab with Cl, CO and an adatom, a finer k-mesh than the energies' moved an energy of adsorption by up to 0.03 eV (1.8%), a wider cell (where the site was the same) by 0.02 eV (1.3%), and more held layers by 0.03 eV (1.8%), where the percentages are of those energies' mean size.", "method": "Plane-wave PAW DFT in our DFT code. rev-vdW-DF2 made the structures and vibrations, from starts that learned potentials proposed, and r²SCAN+rVV10, optB88-vdW and RPBE are single points on those structures. optB88-vdW is close kin to rev-vdW-DF2, so their agreement shows little, and RPBE has no dispersion, so it binds large fragments too weakly. A star marks what is adsorbed. Each fragment is alone in its cell on a clean face, where a film that grows is crowded and rough. Energies are electronic, with no zero-point energy unless they say so. The slab is Co30Si60, with its lowest 54 atoms held, in a cell of 1.21 nm² by 25 Å, with a dipole correction. Its k-mesh is 2×2 shifted for structures and 3×3 shifted for energies, which are extrapolated from a Gaussian smearing of 0.2 eV. Each energy had a search for lower electronic states. rev-vdW-DF2's also tested for a magnet, and the other methods have spin only where it found one. Wavenumbers are with the slab held still, so by the reduced mass the stretch of a bond to one of its atoms is too low, by up to about half where that atom is much the lighter. Reactants and products are each at their lowest found, and apart, from runs that aren't among those timed here. Atoms count as bonded within 1.22 times the sum of their covalent radii plus 0.1 Å, and hollows of different stacking aren't told apart.", "search": "The learned potential PET-MAD began 18 scans and 40 guesses with the bonds half made, and refined the lowest, which it also tried at 24 other places. Another learned potential climbed from 32 copies of the lowest tops. DFT tried 1 of the lowest paths, and a lower one may exist. Moves between sites and conformers are taken to be faster than the step. One calculator jumped between all these structures, which is the likely cause of any warning on its trajectory's energy.", "known_errors": ["Against 15 barriers of small molecules on Ru, Rh, Ir and NiAl, derived from measurements (three are those of functionals that match molecular beams, one of them RPBE), the mean absolute error was 0.41 eV (46% of the mean size) in rev-vdW-DF2, 0.50 (55%) in r²SCAN+rVV10, 0.35 (39%) in optB88-vdW and 0.16 (18%) in RPBE. On average rev-vdW-DF2 put the 7 from the gas 0.56 eV (77%) too low, the 5 splittings on the surface 0.29 eV (31%) too low and the 3 recombinations 0.28 eV (22%) too high. In rev-vdW-DF2, 29 differences between them of over 0.2 eV (0.87 on average) were 58% off, and 86% had the right sign. So rev-vdW-DF2 missed our pass mark (0.2 eV and 25%, with differences under 50% off and 85% right in sign). RPBE met it. Trends between faces are barely tested. No measured case had a halogen, a precursor or a large ligand, or was on Mo or a silicide.", "In all 26 whole reactions that were checked against tabulated enthalpies (of metal halides, carbonyls and RuO₄), all four methods put the way from the gaseous precursor to the film too far uphill, by a mean 1.6 to 1.9 eV a molecule (47% to 57% of the mean size). Their spread doesn't show this error, and how it's shared among the steps is unknown.", "A random 162 steps were searched again on PET-MAD alone, about three times as hard and from another seed. In rev-vdW-DF2 its top was over 0.1 eV lower (about 14% of a typical barrier) in 24, and that much higher in 11. Only 10 of the lower ones were converged saddles that lead to the products, and those were at most 0.5 eV lower.", "As a test of the program alone, VASP made r²SCAN+rVV10 single points on the same structures for 1099 steps of smaller fragments without spin. Its barriers differed from our DFT code's by a mean 0.004 eV (0.6% of their mean size), and by at most 0.03."], "outcome": "The top is a saddle that was converged on DFT's forces, with a negative curvature along its mode. DFT relaxations from its two sides gave the structures before and after it. Those could stop at 0.05 eV/Å, so either may be a shelf and no true minimum.", "top_above_the_reactants_eV": {"rev-vdW-DF2": 0.8, "r²SCAN+rVV10": 0.77, "optB88-vdW": 0.88, "RPBE": 0.88, "range": "0.11 eV, 13% of their mean size (0.11 eV without RPBE)"}, "reaction_energy_eV": {"rev-vdW-DF2": 0.05, "r²SCAN+rVV10": -0.08, "optB88-vdW": 0.08, "RPBE": 0.21, "range": "0.29 eV, 276% of their mean size (0.16 eV without RPBE)", "signs": "differ"}, "rates": {"about": "By transition-state theory, at kT/h over the highest in free energy of the top and the two sides, with no tunnelling, diffusion or count of equivalent paths. Where two fragments meet, a constant is per site, and is to be multiplied by both coverages. The adsorbate's atoms vibrate harmonically on a rigid slab, with imaginary modes and those under 50 cm⁻¹ raised to that, which understates the entropy of what is loosely bound.", "°C": [200, 300, 400], "forward": {"rev-vdW-DF2_zero_point_change_to_the_top_eV": -0.16, "rev-vdW-DF2_prefactor_over_the_top_at_300_°C_per_s": "3.8e+12", "log10_rate_constant_per_s": {"rev-vdW-DF2": [5.6, 6.9, 7.8], "r²SCAN+rVV10": [6.0, 7.2, 8.0], "optB88-vdW": [4.8, 6.2, 7.2], "RPBE": [4.9, 6.3, 7.2], "range": [1.2, 1.0, 0.8], "range_without_RPBE": [1.2, 1.0, 0.8]}}, "backward": {"rev-vdW-DF2_zero_point_change_to_the_top_eV": -0.03, "rev-vdW-DF2_prefactor_over_the_top_at_300_°C_per_s": "2.1e+13", "log10_rate_constant_per_s": {"rev-vdW-DF2": [5.6, 7.0, 8.0], "r²SCAN+rVV10": [4.6, 6.2, 7.3], "optB88-vdW": [5.0, 6.5, 7.6], "RPBE": [6.5, 7.8, 8.7], "range": [1.9, 1.6, 1.4], "range_without_RPBE": [1.0, 0.8, 0.7]}}}, "in_rev-vdW-DF2": {"apart": {"Co(Me-amd)*": "Co to 4 Co and 6 Si; N to 1 Si", "Co(CH3NC(CH3)NCH2)*": "Co to 4 Co and 6 Si; C to 1 Si; N to 1 Si; N to 1 Co", "H*": "H to 1 Co and 1 Si"}, "along_the_path": {"before": {"eV_against_the_top_on_the_structures_mesh": -0.82, "parting_C13–H14_Å": 1.11, "bonded": "Co to 4 Co and 6 Si; N to 1 Si"}, "top": {"eV_against_the_top_on_the_structures_mesh": 0.0, "parting_C13–H14_Å": 1.61, "bonded": "Co to 4 Co and 6 Si; N to 1 Si; C to 1 Co; H to 1 Co"}, "after": {"eV_against_the_top_on_the_structures_mesh": -0.46, "parting_C13–H14_Å": 2.53, "bonded": "Co to 4 Co and 6 Si; N to 1 Si; C to 1 Co; H to 1 Co and 1 Si"}}, "at_the_top": {"bonds_to_the_slab_Å": {"Co1–Si(s)": [2.36, 2.37, 2.46, 2.48, 2.48, 2.52], "Co1–Co(s)": [2.64, 2.69, 2.71, 2.74], "N12–Si(s)": [1.79], "C13–Co(s)": [2.15], "H14–Co(s)": [1.52]}, "own_bonds_Å": {"Co1–N6": 1.99, "C2–N6": 1.46, "N6–C7": 1.32, "C7–C8": 1.5, "C7–N12": 1.36, "N12–C13": 1.46}, "bader_charge_e": -0.83, "bader_charges_e": {"Co1": 0.05, "C2": 0.33, "N6": -1.11, "C7": 1.01, "C8": 0.02, "N12": -1.43, "C13": 0.17}, "work_function_eV": {"clean": 5.09, "with_it": 3.94}, "d_band_centre_of_the_bonded_atoms_when_clean_eV": -1.29, "largest_move_of_a_slab_atom_Å": 0.23, "wavenumbers_cm-1": "918i 57 95 110 124 147 154 170 194 215 244 285 303 346 399 446 479 539 559 664 760 863 980 1007 1022 1077 1090 1121 1159 1182 1348 1356 1387 1415 1421 1431 1443 1458 1539 1885 2914 2917 2954 2982 2988 3013 3019 3054", "structure_Å": "Co1 0.00 0.00 0.12; C2 0.33 0.74 2.98; H3 -0.01 0.55 4.00; H4 -0.20 1.64 2.62; H5 1.41 0.98 2.99; N6 0.05 -0.37 2.08; C7 -0.04 -1.59 2.58; C8 0.14 -1.89 4.04; H9 -0.72 -1.54 4.63; H10 1.04 -1.39 4.43; H11 0.26 -2.97 4.20; N12 -0.26 -2.62 1.73; C13 -0.68 -3.96 2.11; H14 -2.07 -4.36 1.39; H15 0.16 -4.64 2.34; H16 -1.36 -3.95 2.98; Co(s) -0.57 1.66 -1.85; Co(s) 0.63 -1.86 -1.79; Si(s) 1.34 0.36 -1.93; Si(s) -1.27 -0.52 -1.94; Co(s) 2.56 0.81 -0.04; Co(s) -2.52 -0.98 -0.09; Si(s) -1.99 1.27 -0.02; Si(s) -0.69 -2.36 0.01; Si(s) 0.75 2.25 -0.03; Si(s) 2.08 -1.40 -0.08; Co(s) -1.24 -4.69 0.16"}}, "run_times": ["a search for a fragment's poses with the learned potential PET-MAD (106 atoms): 1,196 s on 16 vCPUs (AMD EPYC).", "a search for a step's saddles with the learned potential PET-MAD (106 atoms): 1,148 s on 16 vCPUs (Intel Xeon).", "rev-vdW-DF2 search for a saddle and its ends in our DFT code, with the learned potential PET-MAD choosing the steps (106 atoms): 733 s on 16 vCPUs (Intel Xeon).", "rev-vdW-DF2 relaxation of a slab in our DFT code (90 atoms): 25 s on 16 vCPUs (AMD EPYC).", "rev-vdW-DF2 single point on a slab in our DFT code, with a search for lower electronic states, 3 runs (90 to 106 atoms): 59 to 558 s each on 16 vCPUs (AMD EPYC, Intel Xeon).", "r²SCAN+rVV10 single point on a slab in our DFT code, with a search for lower electronic states, 2 runs (90 to 106 atoms): 132 to 213 s each on 16 vCPUs (AMD EPYC, Intel Xeon).", "optB88-vdW single point on a slab in our DFT code, with a search for lower electronic states, 2 runs (90 to 106 atoms): 69 to 154 s each on 16 vCPUs (AMD EPYC, Intel Xeon).", "RPBE single point on a slab in our DFT code, with a search for lower electronic states, 2 runs (90 to 106 atoms): 38 to 65 s each on 16 vCPUs (AMD EPYC, Intel Xeon).", "searches for saddles and their ends with a learned potential, and not DFT (106 atoms): 39 s on one shared H100.", "rev-vdW-DF2 force constants of an adsorbate by finite differences in our DFT code, 3 runs (106 atoms): 359 to 670 s each on 16 vCPUs (AMD EPYC, Intel Xeon)."]}